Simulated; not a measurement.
{"formula": "Li2PbThBr8", "space_group": "P-1", "property": "electric field gradients and quadrupole couplings", "method": {"name": "r²SCAN+rVV10", "program": "dft", "known_error": "In our tests on 74 crystals, 83 quadrupole couplings of various elements lay typically 10% from the measured ones, and within 25% four times in five, though small ones can be far off."}, "notes": ["The gradients are for atoms at rest. Vzz is the tensor's principal value of largest size. A coupling is the size of eQVzz/h, for the isotope's tabulated quadrupole moment Q (Stone, IAEA, INDC(NDS)-0833, 2021). A site's number counts its element's sites in the structure's order.", "Spin–orbit coupling is left out, which can move the gradients at and beside Pb and Th. In our tests it moved some heavy elements' by next to nothing, and Bi's in Bi₂Se₃ by over half.", "We haven't compared a gradient at Pb and Th with measurement, so the known error doesn't cover it.", "The remaining notes are on the crystal's structure and ground state.", "Without spin–orbit coupling, the gap in r²SCAN+rVV10 of a halide of Tl or Pb is typically about 10% too narrow.", "With spin–orbit coupling a gap in r²SCAN+rVV10 is usually too narrow, so it needn't be nearer the real one than the gap without."], "caution": "Some of these results are doubtful; see the notes after them.", "structure": {"cell": {"a": 6.798, "b": 6.943, "c": 8.836, "alpha": 72.11, "beta": 89.98, "gamma": 78.42}, "sites": [["Li", "2i", 0.4588, 0.3546, 0.1726], ["Pb", "1a", 0, 0, 0], ["Th", "1b", 0, 0, 0.5], ["Br", "2i", 0.1199, 0.2404, 0.6771], ["Br", "2i", 0.0981, 0.2678, 0.1993], ["Br", "2i", 0.3883, 0.7491, 0.5466], ["Br", "2i", 0.4135, 0.7389, 0.0649]], "relaxed_in": "r²SCAN+rVV10", "starting_structure": "a calculated one from the Alexandria database"}, "values": {"sites": {"Li": {"Vzz_1e21_V_per_m2": 0.083, "asymmetry": 0.53, "isotope": "7Li", "quadrupole_coupling_size_MHz": 0.08, "highest_NQR_line_MHz": 0.042}, "Pb": {"Vzz_1e21_V_per_m2": -18.0, "asymmetry": 0.81}, "Th": {"Vzz_1e21_V_per_m2": 18.2, "asymmetry": 0.48, "isotope": "229Th", "quadrupole_coupling_size_MHz": 1371, "highest_NQR_line_MHz": 395}, "Br1": {"Vzz_1e21_V_per_m2": -11.9, "asymmetry": 0.73, "Vzz_axis": "at 87° to its shortest bond (to Th)", "isotope": "79Br", "quadrupole_coupling_size_MHz": 88.9, "highest_NQR_line_MHz": 48.2}, "Br2": {"Vzz_1e21_V_per_m2": -10.4, "asymmetry": 0.19, "Vzz_axis": "at 55° to its shortest bond (to Li)", "isotope": "79Br", "quadrupole_coupling_size_MHz": 78.0, "highest_NQR_line_MHz": 39.2}, "Br3": {"Vzz_1e21_V_per_m2": 7.06, "asymmetry": 0.98, "isotope": "79Br", "quadrupole_coupling_size_MHz": 52.7, "highest_NQR_line_MHz": 30.2}, "Br4": {"Vzz_1e21_V_per_m2": 11.3, "asymmetry": 0.23, "Vzz_axis": "at 60° to its shortest bond (to Li)", "isotope": "79Br", "quadrupole_coupling_size_MHz": 84.4, "highest_NQR_line_MHz": 42.6}}}, "ground_state": {"method": "r²SCAN+rVV10", "program": "dft", "energy_above_hull_meV_per_atom": 58, "magnetic_order": "none"}, "notes_on_the_results": {"notes": ["By Löwdin's projections, Br1's p orbital along the axis of Vzz holds 1.86 electrons, and the two across it 1.73 each on average; Br2's p orbital along the axis of Vzz holds 1.88 electrons, and the two across it 1.76 each on average; Br4's p orbital along the axis of Vzz holds 1.78 electrons, and the two across it 1.92 each on average. These counts move charge from anions to cations, so they compare only between sites with like neighbours, and to about 0.03 electron. In our tests an imbalance of under 0.2 electron followed the gradient poorly.", "Where the asymmetry is near 1, Vzz's sign and axis say little."]}, "run_times": {"this_property": ["r²SCAN+rVV10 single point with electric field gradients (12 atoms, 120 k-points): 24 s on 16 vCPUs (Intel Xeon).", "r²SCAN+rVV10 single point (12 atoms, 120 k-points): 17 s on 16 vCPUs (Intel Xeon).", "Together these used 11 vCPU-minutes."]}}